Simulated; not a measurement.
{"formula": "SnSeCl", "space_group": "P-1", "property": "Bader charges", "method": {"name": "r²SCAN+rVV10, with Bader's analysis of the density", "program": "our DFT code", "known_error": "In our tests on over 100 crystals, our DFT code's and VASP's mean charges of an element differed by 0.01 e in the median, and by about 0.3 e at most, in perchlorates, where our DFT code's match a calculation with all the electrons."}, "notes": ["Sites are numbered by element in the order of the structure's list, and are given only where an element's atoms differ by 0.05 e or more.", "A Bader charge is not an oxidation state: in a salt it's usually smaller, and in an alloy it also counts how the atoms share the space.", "Our own script averages the atoms' charges, and gives any maximum of the density on a bond between two like atoms of a non-metal or metalloid to those atoms.", "The values leave out spin–orbit coupling.", "The remaining notes are on the crystal's structure and ground state.", "The gap in r²SCAN+rVV10 is typically 20 to 30% too narrow, by our tests."], "caution": "The crystal's structure or ground state is in some doubt; see the notes after the results.", "values": {"mean_charges_e": {"Sn": 1.3, "Se": -0.66, "Cl": -0.63}, "charges_of_unlike_sites_e": {"Sn1": 1.45, "Sn2": 1.15, "Se1": -0.63, "Se2": -0.7}, "mean_basin_volumes_Å3": {"Sn": 23.1, "Se": 36.2, "Cl": 33.8}}, "structure": {"cell": {"a": 7.302, "b": 6.561, "c": 8.476, "alpha": 105.96, "beta": 104.14, "gamma": 88.66}, "sites": [["Sn", "2i", 0.2137, 0.1215, 0.1011], ["Sn", "2i", 0.2849, 0.5236, 0.6328], ["Se", "2i", 0.1121, 0.7289, 0.9682], ["Se", "2i", 0.4157, 0.1955, 0.3931], ["Cl", "2i", 0.0778, 0.7056, 0.4344], ["Cl", "2i", 0.3848, 0.2231, 0.9259]], "relaxed_in": "r²SCAN+rVV10", "starting_structure": "a calculated one from the Alexandria database"}, "ground_state": {"method": "r²SCAN+rVV10", "program": "our DFT code", "energy_above_hull_meV_per_atom": 93, "magnetic_order": "none"}, "notes_on_the_results": {"notes": ["The remaining notes are on the crystal's structure and ground state.", "The crystal's relaxation moved far from the starting structure."]}, "run_times": {"this_property": ["Our DFT code, r²SCAN+rVV10 single point with Bader charges (12 atoms, 120 k-points): 19 s on 16 vCPUs (Intel Xeon)."]}}